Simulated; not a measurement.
{"formula": "Y2MgMnO6", "space_group": "C2/m", "property": "orbital make-up of the electronic states", "method": {"name": "r²SCAN+U (U = 1.7 eV on Mn), with Löwdin's projections of the states", "program": "our DFT code", "known_error": "In our tests on eleven compounds of Cr to Ni, VASP's U, which acts on other orbitals than our DFT code's, gave the d states 1 to 9 points more of the valence edge, in one made the lowest empty state another band's, and moved the d states' centre up by up to 0.4 eV and the anion's p down by up to 0.6 in the five where those were compared, while another choice of orbitals often changes a share by 10 to 60% of itself."}, "notes": ["Our DFT code projects the states on free atoms' orbitals, made orthogonal by Löwdin's method, and our own script averages over energy, so counts and shares are approximate.", "A shell's centre is the mean energy of the middle 80% of its filled states, over all its element's atoms, and its marks are the means around their 10% and 90% points. Its count includes its share of the bonds, so a formally empty shell has one too.", "What a shell has below the lowest energy that is counted, as in the 2s bands of N, O and F, is left out, so its count can be short.", "Energies are from the valence-band top, and states are counted down to −12 eV. A shell may have gaps between its marks, so its centre is a mean and needn't be a level. Weight in a distant band can pull a mark far out, and the centre too.", "The U lowers the filled states of the shell that it acts on and raises the empty ones, so these figures depend on its size.", "The shares of the highest filled and the lowest empty state are means over any states that are degenerate with them. Those within 0.3 eV can differ, since a flatter band nearby can outweigh that state.", "The rest of the states lies in shells that aren't named, such as most elements' outer s, or in no orbital, as between the atoms. Most metals' empty p shells aren't projected on, so their neighbours' counts and shares take in part of that weight.", "The d shell of Y is wide enough to take in part of the neighbours' states, so its weight in the filled states can be too high.", "The remaining notes are on the crystal's structure and ground state.", "In our tests on oxides, the gap in r²SCAN with a U missed measured ones by 0.5 eV on average, and was about as often too wide as too narrow.", "r²SCAN+U can choose the wrong magnetic order, or give one to a crystal that really has none."], "values": {"filled_shells": {"Y 4d": {"electrons_per_atom": 1.2, "centre_eV": -2.58, "lower_mark_eV": -4.5, "upper_mark_eV": -0.7}, "Mn 3d": {"electrons_per_atom": 4.8, "centre_eV": -3.56, "lower_mark_eV": -5.1, "upper_mark_eV": -0.8}, "O 2p": {"electrons_per_atom": 5.0, "centre_eV": -2.11, "lower_mark_eV": -4.3, "upper_mark_eV": -0.5}}, "shares_within_0.3_eV_of_the_valence_band_top_percent": {"O 2p": 88, "Mn 3d": 8, "Y 4d": 2, "the rest": 2}, "shares_within_0.3_eV_of_the_conduction_band_bottom_percent": {"Mn 3d": 52, "O 2p": 36, "Y 4d": 4, "the rest": 8}, "shares_of_the_highest_filled_state_percent": {"O 2p": 98, "Y 4d": 1, "the rest": 1}, "shares_of_the_lowest_empty_state_percent": {"Mn 3d": 55, "O 2p": 33, "Y 4d": 2, "the rest": 10}}, "structure": {"cell": {"a": 9.269, "b": 5.312, "c": 5.358, "beta": 124.35}, "sites": [["Y", "4i", 0.2486, 0, 0.7279], ["Mg", "2a", 0, 0, 0], ["Mn", "2d", 0, 0.5, 0.5], ["O", "4i", 0.2624, 0, 0.1562], ["O", "8j", 0.0608, 0.2553, 0.3206]], "relaxed_in": "r²SCAN+U (U = 1.7 eV on Mn)", "starting_structure": "a calculated one from the Alexandria database"}, "ground_state": {"method": "r²SCAN+U", "program": "our DFT code", "energy_above_hull_meV_per_atom": 49, "magnetic_order": "antiferromagnetic"}, "notes_on_the_results": {"notes": ["The remaining notes are on the crystal's structure and ground state.", "The crystal lies 49 meV per atom above another structure of this formula, one from Alexandria in space group P2_1/c."]}, "run_times": {"this_property": ["Our DFT code, r²SCAN+U single point with density of states (20 atoms, 100 k-points, 880-point k-mesh for the density of states, spin-polarised): 75 s on 16 vCPUs (AMD EPYC)."]}}